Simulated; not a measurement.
{"formula": "CoFeGe2O6", "space_group": "C2/c", "property": "magnetic ordering temperature, exchange couplings and magnons", "method": {"name": "r²SCAN+U (U = 2.3 eV on Co and 2.5 eV on Fe) fit to collinear orders' energies, with a classical Monte Carlo", "program": "The DFT code and UppASD 6.0.2", "known_error": "On oxides and fluorides with a U it was mostly too low, and came within a quarter of the measured ordering temperature for 7 of 9 in our first test but only 1 of 11 in a second, where it gave 0.1 to 2 times the measured one, and it was far too high for a ferromagnetic iodide."}, "notes": ["The couplings are from the energies of collinear orders, with the relaxed crystal held. 26 runs were made, in cells of up to 40 atoms. The k-meshes have 24 to 48 points.", "The Curie–Weiss temperature is much rougher than an ordering temperature, and can have the wrong sign where couplings compete.", "A coupling's neighbours are the number of such pairs that an atom of its first site has, on average.", "With a U the couplings and magnons may still be too strong. Classical spins order too low, which can hide that in the temperature.", "The remaining notes are on the crystal's structure and ground state.", "In our tests on oxides, the gap in r²SCAN with a U missed measured ones by 0.5 eV on average, and was about as often too wide as too narrow.", "r²SCAN+U can choose the wrong magnetic order, or give one to a crystal that really has none."], "caution": "Some of these results are doubtful; see the notes after them.", "values": {"neel_temperature_K": 26, "mean_field_temperature_K": 47, "curie_weiss_temperature_K": 17, "model_keeps_the_order": true, "magnon_bandwidth_meV": 12, "fastest_magnon_speed_km_per_s": 1.4, "mean_spins_with_what_they_induce_μB": {"Co": 3.0, "Fe": 4.0}, "chief_couplings": [{"pair": "Fe–Fe", "distance_Å": 3.07, "neighbours": 2, "spins": "parallel", "J_meV": 4.42}, {"pair": "Fe–Fe", "distance_Å": 5.84, "neighbours": 2, "spins": "opposed", "J_meV": -0.97}, {"pair": "Co–Fe", "distance_Å": 3.07, "neighbours": 2, "spins": "parallel", "J_meV": 1.62}, {"pair": "Co–Fe", "distance_Å": 3.3, "neighbours": 1, "spins": "parallel", "J_meV": 0.17}, {"pair": "Co–Fe", "distance_Å": 5.01, "neighbours": 2, "spins": "opposed", "J_meV": 0.04}, {"pair": "Co–Fe", "distance_Å": 5.82, "neighbours": 1, "spins": "parallel", "J_meV": -0.78}, {"pair": "Co–Fe", "distance_Å": 5.84, "neighbours": 2, "spins": "opposed", "J_meV": -0.88}, {"pair": "Co–Fe", "distance_Å": 6.14, "neighbours": 2, "spins": "parallel", "J_meV": -0.24}, {"pair": "Co–Fe", "distance_Å": 6.57, "neighbours": 2, "spins": "opposed", "J_meV": -0.06}, {"pair": "Co–Co", "distance_Å": 5.07, "neighbours": 2, "spins": "opposed", "J_meV": 0.13}, {"pair": "Co–Co", "distance_Å": 5.91, "neighbours": 2, "spins": "opposed", "J_meV": -0.72}]}, "structure": {"cell": {"a": 9.689, "b": 9.121, "c": 5.178, "beta": 100.49}, "sites": [["Co", "4e", 0, 0.2286, 0.25], ["Fe", "4e", 0, 0.5904, 0.25], ["Ge", "8f", 0.1976, 0.0937, 0.7855], ["O", "8f", 0.1156, 0.2413, 0.6168], ["O", "8f", 0.1194, 0.4071, 0.1411], ["O", "8f", 0.1393, 0.0671, 0.0937]], "relaxed_in": "r²SCAN+U (U = 2.3 eV on Co and 2.5 eV on Fe)", "starting_structure": "a calculated one from the Alexandria database"}, "ground_state": {"method": "r²SCAN+U", "program": "dft", "energy_above_hull_meV_per_atom": 14, "magnetic_order": "antiferromagnetic"}, "notes_on_the_results": {"notes": ["They are fitted to E = −Σ J e·e over pairs of unit vectors, so a positive J favours parallel spins. There are 16 couplings, out to 6.6 Å, which take in those of longer bonds. Of the couplings, 5 are too small to tell from none, and taken as none. The fit has no separate term for one bond within that reach, at 6.57 Å, so its coupling is either missing or taken in by others. The fit misses the energies by 0.07 meV per spin, where those energies span 11 meV per spin.", "All of one atom's couplings add up to: Co +5.11, Fe +14.7 meV. In such a sum each counts as positive where it favours this order. In the model, parallel spins lie 3.3 meV per spin above this order, with the structure held.", "This order isn't quite stable in the model, but cooling it in UppASD finds nothing that is lower by a thousandth of its energy.", "In one direction its order has next to no stiffness, since its layers or chains are hardly coupled or since couplings cancel, and a lone layer or chain of such spins never quite orders. So the Monte Carlo's figure is only an estimate: the temperature at which the order spreads across the finite sample that was simulated, or across one of its layers. Whether and where the real crystal orders would depend on its anisotropy and on quantum fluctuations, which are left out.", "The magnons are from linear spin-wave theory without anisotropy. The long waves' speed in the slowest direction couldn't be settled.", "With the same couplings, quantum spins that all had one S would have mean-field and Curie–Weiss temperatures (S + 1)/S times as large as these classical ones. But the model's moments differ in size, and if the real spins do too, no such factor holds."]}, "run_times": {"this_property": ["r²SCAN+U single point, 20 runs (40 atoms, 24 k-points, spin-polarised): 14 to 29 s each on 16 vCPUs (AMD EPYC), summing to 7.3 min.", "r²SCAN+U single point, 6 runs (20 atoms, 48 k-points, spin-polarised): 23 to 69 s each on 4 vCPUs (AMD EPYC), summing to 4.7 min.", "UppASD, classical Heisenberg Monte Carlo temperature scan with the model's ground state and spin waves (8 spins and 64 couplings per cell, supercells of some thousands of spins): 69 s on 16 vCPUs (AMD EPYC).", "Together these used 2.6 vCPU-hours."]}}